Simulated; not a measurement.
{"series": "On bare β-Ga₂O₃(010), one Ga atom takes one Me₂amd after another", "what_changes": "their number", "about": "These values are gathered from the members' own records, and the series may have further members that aren't given here. A pair of members is compared in the methods that have both. The methods disagree on it if two put it in opposite orders, each by more than any stated margin, and it's otherwise too close to tell if one is within that margin. Signs are counted likewise. A percentage is null where the mean size is within the margin. Agreement between methods doesn't show that they're right.", "quantities": [{"quantity": "the energy to take up the last ligand from its acid, in eV", "methods_and_checks": ["A model of a step in thermal atomic layer etching. Materials and reagents are varied systematically, so this pair needn't be a known or workable etch. Each value is the energy of its equation's right side less the left, so a large positive one is a very unfavourable step. What isn't in square brackets is a gas. Each gas is the one written molecule, though some would condense or form dimers, as those of Al and Ga do strongly. Plane-wave PAW DFT, with no zero-point terms. Learned potentials proposed the structures, r²SCAN+rVV10 converged them, and any other method is a single point on those. RPBE has no dispersion term, so can put a state that dispersion binds, as it does a large adsorbed molecule, far too high. This sort missed our check against whether acetylacetone etches oxide powders continuously, a little or not at all, which tests only an order. Over 9 cases, the energy of an atom's whole removal from one flat face in r²SCAN+rVV10 put 7 of 20 like pairs (35%) in the measured order, where the mark was 75% and chance gives 50%. So these energies alone don't tell which oxides an acid etches. No other acid was tested. Split afterwards, 4 of 6 pairs of one valence were right, but only 3 of the other 14. The likely reason is that these energies lack the entropy of the gas that is used up, and so favour a metal that takes more ligands. With two or more ligands on the atom, one search alone can miss a far lower form. "], "members": [{"member": "1", "note": "[surface] + H(Me₂amd) → [Ga with 1 Me₂amd, 1 H]. With 1 Me₂amd, 1 of the surface's own O has changed site. That state's energy includes this, on which the methods can differ much. Me₂amd is N,N'-dimethylacetamidinate. The whole face can rebuild to a lower form.", "r²SCAN+rVV10": -4.06, "HSE06-D3(BJ)": -4.14, "rev-vdW-DF2": -3.66, "RPBE": -2.7, "ωB97M-V": -4.04}, {"member": "2", "note": "[Ga with 1 Me₂amd, 1 H] + H(Me₂amd) → [Ga with 2 Me₂amd, 2 H]. With 1 Me₂amd, 1 of the surface's own O has changed site. That state's energy includes this, on which the methods can differ much. With 2 Me₂amd, 1 of the surface's own O has changed site. That state's energy includes this, on which the methods can differ much. With 2 Me₂amd, the Ga atom has moved 3.6 Å from its site, and is already partly removed. Me₂amd is N,N'-dimethylacetamidinate. The whole face can rebuild to a lower form.", "r²SCAN+rVV10": -2.12, "HSE06-D3(BJ)": -2.1, "rev-vdW-DF2": -1.91, "RPBE": -0.75, "ωB97M-V": -2.23}, {"member": "3", "note": "[Ga with 2 Me₂amd, 2 H] + H(Me₂amd) → [Ga with 3 Me₂amd, 3 H]. With 2 Me₂amd, 1 of the surface's own O has changed site. That state's energy includes this, on which the methods can differ much. With 2 Me₂amd, the Ga atom has moved 3.6 Å from its site, and is already partly removed. With 3 Me₂amd, 1 of the surface's own O has changed site. That state's energy includes this, on which the methods can differ much. With 3 Me₂amd, the Ga atom has moved 3.7 Å from its site, and is already partly removed. Me₂amd is N,N'-dimethylacetamidinate. By a learned potential, the surface with 3 Me₂amd on its Ga atom and 3 H on its O atoms is metastable by about 0.7 eV. The whole face can rebuild to a lower form. Its own record lists a doubt.", "r²SCAN+rVV10": -1.59, "HSE06-D3(BJ)": -1.37, "rev-vdW-DF2": -1.27, "RPBE": 0.62, "ωB97M-V": -1.57}], "agreement": {"margin": 0.03, "all methods but RPBE": {"on_each_member's_sign": {"agree": 3, "disagree": 0}, "on_each_pair's_order": {"agree": 3, "disagree": 0}}, "all methods": {"on_each_member's_sign": {"agree": 2, "disagree": 1}, "on_each_pair's_order": {"agree": 3, "disagree": 0}}, "HSE06-D3(BJ) against r²SCAN+rVV10": {"on_each_member's_sign": {"agree": 3, "disagree": 0}, "on_each_pair's_order": {"agree": 3, "disagree": 0}, "mean_difference": 0.0533, "mean_absolute_difference_as_percent_of_the_mean_size": 4.1, "mean_absolute_difference_in_changes_between_members_as_percent_of_their_mean_size": 12.1}, "rev-vdW-DF2 against r²SCAN+rVV10": {"on_each_member's_sign": {"agree": 3, "disagree": 0}, "on_each_pair's_order": {"agree": 3, "disagree": 0}, "mean_difference": 0.31, "mean_absolute_difference_as_percent_of_the_mean_size": 12.0, "mean_absolute_difference_in_changes_between_members_as_percent_of_their_mean_size": 7.7}, "ωB97M-V against r²SCAN+rVV10": {"on_each_member's_sign": {"agree": 3, "disagree": 0}, "on_each_pair's_order": {"agree": 3, "disagree": 0}, "mean_difference": -0.0233, "mean_absolute_difference_as_percent_of_the_mean_size": 1.9, "mean_absolute_difference_in_changes_between_members_as_percent_of_their_mean_size": 5.3}, "RPBE against r²SCAN+rVV10": {"on_each_member's_sign": {"agree": 2, "disagree": 1}, "on_each_pair's_order": {"agree": 3, "disagree": 0}, "mean_difference": 1.65, "mean_absolute_difference_as_percent_of_the_mean_size": 63.6, "mean_absolute_difference_in_changes_between_members_as_percent_of_their_mean_size": 34.4}}}]}